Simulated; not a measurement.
{"formula": "Co2Ni5Pt2", "space_group": "C2/m", "property": "orbital make-up of the electronic states", "method": {"name": "r²SCAN, with Löwdin's projections of the states", "program": "our DFT code", "known_error": "In our tests on 61 crystals, our DFT code and VASP agreed within 0.05 eV on a centre and 1 point on a share nine times in ten, but another choice of orbitals often changes a share by 10 to 60% of itself, and typically moves a centre by 0.1 eV, or by 0.3 for an early metal's d and 0.7 for a metal's p."}, "notes": ["Our DFT code projects the states on free atoms' orbitals, made orthogonal by Löwdin's method, and our own script averages over energy, so counts and shares are approximate.", "A shell's centre is the mean energy of the middle 80% of its filled states, over all its element's atoms, and its marks are the means around their 10% and 90% points. Its count includes its share of the bonds, so a formally empty shell has one too.", "Energies are from the Fermi level, and states are counted down to −12 eV. A shell may have gaps between its marks, so its centre is a mean and needn't be a level. Weight in a distant band can pull a mark far out, and the centre too.", "Densities of states are of both spins, and are converged to about 5%, except beside narrow peaks and in dips. Those at the Fermi level are averaged over about 0.1 eV, so beside a steep edge they take in its tail.", "The rest of the states lies in shells that aren't named, such as most elements' outer s, or in no orbital, as between the atoms. Most metals' empty p shells aren't projected on, so their neighbours' counts and shares take in part of that weight.", "These states are calculated without spin–orbit coupling, which would split Pt 5d.", "The remaining notes are on the crystal's structure and ground state.", "r²SCAN puts the magnetic metals Cr, Fe and Co too low in energy beside many of their compounds, so one that has been made can seem unstable, most of all where that element is among its competing phases.", "r²SCAN can give a metal moments that are too large, or that the real one lacks, and can choose the wrong order."], "values": {"filled_shells": {"Co 3d": {"electrons_per_atom": 7.7, "centre_eV": -2.93, "lower_mark_eV": -5.3, "upper_mark_eV": -0.8}, "Ni 3d": {"electrons_per_atom": 8.8, "centre_eV": -2.28, "lower_mark_eV": -4.4, "upper_mark_eV": -0.8}, "Pt 5d": {"electrons_per_atom": 9.0, "centre_eV": -4.07, "lower_mark_eV": -6.1, "upper_mark_eV": -1.2}}, "states_at_the_fermi_level_per_eV_per_atom": 0.95, "mean_states_per_eV_per_atom_in_ranges_from_the_fermi_level": {"−1.5 to 0 eV": 1.47, "−0.3 to 0 eV": 0.89, "0 to 0.3 eV": 1.06, "0 to 1.5 eV": 0.8}, "shares_at_the_fermi_level_percent": {"Ni 3d": 56, "Co 3d": 26, "Pt 5d": 9, "the rest": 9}, "states_at_the_fermi_level_per_eV_per_atom_of_its_element": {"Co 3d": 1.09, "Ni 3d": 0.96, "Pt 5d": 0.38}}, "structure": {"cell": {"a": 10.781, "b": 3.634, "c": 5.721, "beta": 108.23}, "sites": [["Co", "4i", 0.4412, 0, 0.6697], ["Ni", "2a", 0, 0, 0], ["Ni", "4i", 0.2172, 0, 0.3287], ["Ni", "4i", 0.3376, 0, 0.9912], ["Pt", "4i", 0.1146, 0, 0.6749]], "relaxed_in": "r²SCAN", "starting_structure": "a calculated one from the Alexandria database"}, "ground_state": {"method": "r²SCAN", "program": "our DFT code", "energy_above_hull_meV_per_atom": 33, "magnetic_order": "ferromagnetic"}, "notes_on_the_results": {"notes": ["Within 1.5 eV of the Fermi level the density of states, per eV and atom and averaged over about 0.1 eV, is highest (2.43) at −1.45 eV. Within 1.5 eV of the Fermi level it is lowest (0.31) at +1.40 eV."]}, "run_times": {"this_property": ["Our DFT code, r²SCAN single point with density of states (9 atoms, 700 k-points, 4,332-point k-mesh for the density of states, spin-polarised): 3.1 min on 16 vCPUs (AMD EPYC)."]}}